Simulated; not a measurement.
{"formula": "CsCaCl3", "space_group": "Pm-3m", "property": "relaxed structure and ground state", "method": {"name": "r²SCAN+rVV10", "program": "dft", "in_general": "The crystal is relaxed with density functional theory in a plane-wave PAW code, using r²SCAN+rVV10, with spin. That is r²SCAN, a meta-GGA functional, with the nonlocal rVV10 term for dispersion forces. DFT starts from a learned potential's guess (PET-MAD or PET-OMat) where that lies near the starting structure, and from the starting structure too where the guess goes far. A few collinear magnetic orders are tried wherever a moment survives, and the relaxation keeps the starting symmetry unless such an order lowers it. All this is at 0 K, for perfectly ordered crystals, without zero-point energy, spin–orbit coupling or a Hubbard U."}, "structure": {"cell": {"a": 5.367}, "sites": [["Cs", "1a", 0, 0, 0], ["Ca", "1b", 0.5, 0.5, 0.5], ["Cl", "3c", 0, 0.5, 0.5]], "relaxed_in": "r²SCAN+rVV10", "starting_structure": "the ideal cubic perovskite, at the Materials Project's calculated volume", "before_relaxation": {"space_group": "Pm-3m", "cell": {"a": 5.418}, "sites": [["Cs", "1a", 0, 0, 0], ["Ca", "1b", 0.5, 0.5, 0.5], ["Cl", "3c", 0, 0.5, 0.5]]}}, "values": {"volume_Å3_per_atom": 30.91, "density_g_per_cm3": 3.0, "formation_energy_eV_per_atom": -2.691, "cohesive_energy_eV_per_atom": 4.08, "band_gap_eV": 6.11, "least_direct_gap_eV": 6.32, "magnetic_order": "none"}, "notes_on_the_results": {"notes": ["Relaxed CsCaCl₃: space group Pm-3m, 5 atoms in the primitive cell, 30.91 Å³ per atom, 3.00 g/cm³", "Neighbours: Cs has 12 Cl at 3.79 Å [CsCl₁₂ cuboctahedron]. Ca has 6 Cl at 2.68 Å [CaCl₆ octahedron]. Cl has 2 Ca at 2.68 Å (180° apart) and 4 Cs at 3.79 Å.", "Formation energy: −2.691 eV per atom, from bcc Cs (space group Im-3m), fcc Ca (space group Fm-3m) and Cl₂ molecules.", "Magnetism: no moments survive from a start with parallel spins.", "Band gap (r²SCAN+rVV10): 6.11 eV, indirect, from R to Γ. The least direct gap is 6.32 eV, at Γ."]}, "run_times": {"this_calculation": ["The learned potential PET-MAD, first guess at the structure, which DFT may not use (5 atoms): 10 s on 4 vCPUs (AMD EPYC).", "r²SCAN+rVV10 single point, 2 runs (5 atoms): 4 s (256 k-points) and 7 s (54 k-points, spin-polarised) on 4 vCPUs.", "r²SCAN+rVV10 relaxation (5 atoms, 54 k-points, 4 steps): 9 s on 4 vCPUs (Intel Xeon).", "r²SCAN+rVV10 single point with band energies, 2 runs (5 atoms, 54 k-points): 4 s (bands at 10 k-points) and 6 s (bands at 36 k-points) on 4 vCPUs (AMD EPYC).", "Together these used 2.7 vCPU-minutes."]}}